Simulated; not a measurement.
{"formula": "Mg5Zn24", "space_group": "I-43m", "property": "Bader charges", "method": {"name": "r²SCAN, with Bader's analysis of the density", "program": "our DFT code", "known_error": "In our tests on over 100 crystals, our DFT code's and VASP's mean charges of an element differed by 0.01 e in the median, and by about 0.3 e at most, in perchlorates, where our DFT code's match a calculation with all the electrons."}, "notes": ["Sites are numbered by element in the order of the structure's list, and are given only where an element's atoms differ by 0.05 e or more.", "A Bader charge is not an oxidation state: in a salt it's usually smaller, and in an alloy it also counts how the atoms share the space.", "Our own script averages the atoms' charges, and gives any maximum of the density on a bond between two like atoms of a non-metal or metalloid to those atoms.", "Electrons between the atoms, as in an electride, count as an atom's unless the density has a maximum there."], "values": {"mean_charges_e": {"Mg": 1.59, "Zn": -0.33}, "charges_of_unlike_sites_e": {"Zn1": -0.5, "Zn2": -0.16}, "mean_basin_volumes_Å3": {"Mg": 6.1, "Zn": 17.1}}, "structure": {"cell": {"a": 9.59}, "sites": [["Mg", "2a", 0, 0, 0], ["Mg", "8c", 0.1866, 0.1866, 0.1866], ["Zn", "24g", 0.092, 0.092, 0.7167], ["Zn", "24g", 0.1407, 0.1407, 0.4635]], "relaxed_in": "r²SCAN", "starting_structure": "a calculated one from the Alexandria database"}, "ground_state": {"method": "r²SCAN", "program": "our DFT code", "energy_above_hull_meV_per_atom": 37, "magnetic_order": "none"}, "run_times": {"this_property": ["Our DFT code, r²SCAN single point with Bader charges (29 atoms, 6×6×6 k-mesh): 33 s on 16 vCPUs (Intel Xeon)."]}}